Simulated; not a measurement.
{"formula": "Ni2ScSbO6", "space_group": "R3", "property": "magnetic ground state among collinear orders", "method": {"name": "r²SCAN+U (U = 2.4 eV on Ni)", "program": "dft", "known_error": "On oxides and halides with a U in our tests, it told rightly whether a magnet has a net moment or is an antiferromagnet in 158 of 184, missed measured ordered moments by 0.3 μB on average, and gave an order to 10 of 11 that really have none."}, "notes": ["The moments are spins alone, and a site's is that within a sphere whose radius is about 0.4 of its atom's shortest bond.", "A label such as Ni1 counts that element's sites, in the structure's order.", "The values with spin–orbit coupling rest on a further run, with no atom moved and the spins started along c. All the others leave it out.", "In our tests on oxides of divalent Mn or Ni, the gap in r²SCAN with a U was mostly too narrow, by up to 1.8 eV."], "caution": "Some of these results are doubtful; see the notes after them.", "values": {"magnetic_order": "ferrimagnetic", "kind_of_order_is_decided_in_this_method": true, "net_moment_μB_per_formula_unit": 0.0, "site_moments_μB": {"Ni1": 1.68, "Ni2": -1.68}, "with_spin_orbit": {"sizes_of_spin_moments_μB": {"Ni": 1.68}}, "without_it_on_the_same_k_points": {"sizes_of_spin_moments_μB": {"Ni": 1.68}}, "list_of_orders": [{"order": "the ground state's order (spins opposed in all of the Ni1–Ni2 pairs at 3.76 Å and all at 3.84 Å)", "energy_meV_per_magnetic_atom": -13.7}, {"order": "spins opposed in none of the Ni1–Ni2 pairs at 3.76 Å and all at 3.84 Å", "energy_meV_per_magnetic_atom": -9.9}, {"order": "spins opposed in 2/3 of the Ni1–Ni2 pairs at 3.76 Å and 2/3 at 3.84 Å", "energy_meV_per_magnetic_atom": -9.1}, {"order": "spins opposed in 1/3 of the Ni1–Ni2 pairs at 3.76 Å and 2/3 at 3.84 Å", "energy_meV_per_magnetic_atom": -7.9}, {"order": "parallel spins", "energy_meV_per_magnetic_atom": 0}]}, "structure": {"cell": {"a": 5.174, "c": 14.067}, "sites": [["Ni", "3a", 0, 0, 0], ["Ni", "3a", 0, 0, 0.4951], ["Sc", "3a", 0, 0, 0.2033], ["Sb", "3a", 0, 0, 0.6967], ["O", "9b", 0.0298, 0.3472, 0.7642], ["O", "9b", 0.0375, 0.6667, 0.269]], "relaxed_in": "r²SCAN+U (U = 2.4 eV on Ni)", "starting_structure": "a calculated one from the Materials Project"}, "measured": ["The measured magnetic order is antiferromagnetic, helical, k = (0, 0.036, 0), at 1.7 K, by neutron diffraction, on a powder (Ivanov et al., arXiv:1304.0474, 2013).", "The measured ordered moment of its Ni atoms is 1.87 μB, in a helical model with equal moments, at 1.7 K, by neutron diffraction, on a powder (Ivanov et al., arXiv:1304.0474, 2013).", "A real order can be non-collinear, or repeat over a longer distance than any of the few arrangements that are calculated.", "An ordered moment that is measured by neutrons includes the orbital part, and in an antiferromagnet is lowered by zero-point fluctuations of the spins, while a calculated one is the spin within a sphere."], "ground_state": {"method": "r²SCAN+U", "program": "dft", "energy_above_hull_meV_per_atom": 0}, "notes_on_the_results": {"notes": ["By their coarse meshes of k-points, the list's energies can be several meV off.", "Its opposed Ni moments are equal, as in an antiferromagnet, and it counts as ferrimagnetic only because no symmetry relates their sites. Spins are opposed in all of the Ni1–Ni2 pairs at 3.76 Å and in all at 3.84 Å.", "This is the lowest state found from nine collinear starts. The list's distances and energies, per Ni, are from rougher runs with fewer k-points, on the structure relaxed from parallel spins. With the two compared states relaxed and with the full k-points, this state lies 14.7 meV per Ni below parallel spins. The list leaves out further states, from −5.8 up."]}}